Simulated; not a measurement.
{"formula": "BaSrPdSi3", "space_group": "Fmmm", "property": "electric field gradients and quadrupole couplings", "method": {"name": "r²SCAN", "program": "our DFT code", "known_error": "In our tests on 74 crystals, 83 quadrupole couplings of various elements lay typically 10% from the measured ones, and within 25% four times in five, though small ones can be far off."}, "notes": ["The gradients are for atoms at rest. Vzz is the tensor's principal value of largest size. A coupling is the size of eQVzz/h, for the isotope's tabulated quadrupole moment Q (Stone, IAEA, INDC(NDS)-0833, 2021). A site's number counts its element's sites in the structure's order.", "The gradient at Pd is what is left of large parts that cancel. In our repeats of gradients over 0.3 × 10²¹ V/m² that passed our other checks, our DFT code's and VASP's sizes differed by over a quarter at 3 of 36 sites of Pd and 12 of 55 of Pt."], "caution": "Some of these results are doubtful; see the notes after them.", "values": {"sites": {"Ba": {"Vzz_1e21_V_per_m2": -7.33, "asymmetry": 0.06, "Vzz_axis": "along b", "isotope": "137Ba", "quadrupole_coupling_size_MHz": 41.8, "highest_NQR_line_MHz": 20.9}, "Sr": {"Vzz_1e21_V_per_m2": -3.88, "asymmetry": 0.06, "isotope": "87Sr", "quadrupole_coupling_size_MHz": 28.6, "highest_NQR_line_MHz": 4.77}, "Pd": {"Vzz_1e21_V_per_m2": 14.2, "asymmetry": 0.14, "isotope": "105Pd", "quadrupole_coupling_size_MHz": 227, "highest_NQR_line_MHz": 67.9}, "Si1": {"Vzz_1e21_V_per_m2": -2.24, "asymmetry": 0.2}, "Si2": {"Vzz_1e21_V_per_m2": -1.88, "asymmetry": 0.85}}}, "structure": {"cell": {"a": 8.428, "b": 9.687, "c": 14.438}, "sites": [["Ba", "8h", 0, 0.2466, 0], ["Sr", "8f", 0.25, 0.25, 0.25], ["Pd", "8i", 0, 0, 0.1681], ["Si", "8i", 0, 0, 0.3334], ["Si", "16n", 0.2469, 0, 0.415]], "relaxed_in": "r²SCAN", "starting_structure": "a calculated one from the Open Quantum Materials Database"}, "ground_state": {"method": "r²SCAN", "program": "our DFT code", "energy_above_hull_meV_per_atom": 6, "magnetic_order": "none"}, "notes_on_the_results": {"notes": ["At Sr, Pd, Si1 and Si2, a coarser mesh of k-points may change the gradient by up to a quarter, or by 0.04 × 10²¹ V/m² where it is small.", "Where the asymmetry is near 1, Vzz's sign and axis say little."]}, "run_times": {"this_property": ["Our DFT code, r²SCAN single point with electric field gradients (12 atoms, 720 k-points): 16 s on 16 vCPUs (AMD EPYC).", "Our DFT code, r²SCAN single point with electric field gradients (12 atoms, 288 k-points): 28 s on 4 vCPUs (AMD EPYC).", "Together these used 6.1 vCPU-minutes."]}}